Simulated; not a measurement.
{"formula": "Mn3Sn", "space_group": "P6_3/mmc", "property": "the elastic constants, and the bulk, shear and Young's moduli, in a hybrid", "method": {"name": "small strains in a hybrid, starting from the crystal as relaxed in r²SCAN0", "program": "dft", "run_in": "r²SCAN0", "in_general": "The crystal is strained slightly along each independent direction, in the hybrid that relaxed it and its own magnetic order. Each cell's atoms are relaxed on a coarse k-mesh, and r²SCAN's change of stress on a fine one corrects for that, except in a magnetic or correlated insulator, or where a strain nearly closes r²SCAN's gap. The moduli are Hill's means at 0 K. The DFT code relaxes the crystal and each strained cell's atoms, and gives the stresses. Our own scripts combine them and fit the constants.", "caveats": ["Real crystals have a little extra Mn on the Sn sites. This is the ideal Mn₃Sn."]}, "caution": "Some of these results are doubtful; see the notes after them.", "values": {"bulk_modulus_in_GPa": null, "shear_modulus_in_GPa": null, "Young's_modulus_in_GPa": null}, "structure": {"cell": {"a": 6.033, "c": 4.794}, "sites": [["Mn", "6h", 0.8362, 0.6724, 0.25], ["Sn", "2c", "1/3", "2/3", 0.25]], "relaxed_in": "r²SCAN0", "starting_structure": "a measured one from the Crystallography Open Database"}, "notes_on_the_results": {"notes": ["There are no reliable elastic constants in r²SCAN0. A strained cell lies 2.1 meV per atom lower than it would if its stress were linear in the strain, so the stresses give no reliable elastic constants. That can happen where a strain lets an open shell's orbitals or spins settle into another state, or where the crystal is near an instability.", "A linear fit to the stresses all the same gives, in GPa, C₁₁ = 105, C₁₂ = 27.3, C₁₃ = 39.0, C₃₃ = 88.2, C₄₄ = 35.5 (atoms relaxed under strains of about 2%, x along a and y in the plane of a and b, averaged over magnetic domains). Hill's mean of those gives a bulk modulus of 56.5 GPa and a shear modulus of 34.3 GPa. These numbers may be far off, and don't count as results."]}, "run_times": {"this_calculation": ["r²SCAN relaxation in a fixed cell for the elastic constants, 7 runs (16 atoms, 720 k-points, spin-polarised): from 5.8 min (4 steps) to 16 min (5 steps) on 16 vCPUs (AMD EPYC), summing to 83 min.", "r²SCAN0 relaxation in a fixed cell for the elastic constants, 7 runs (16 atoms, 18 k-points, spin-polarised): from 14 min to 31 min (both of those: 5 steps) on 16 vCPUs, summing to 2.6 h.", "r²SCAN single point for the elastic constants, 13 runs (16 atoms, spin-polarised): from 40 s (18 k-points) to 70 s (30 k-points) on 4 vCPUs (Intel Xeon), summing to 12 min.", "r²SCAN single point for the elastic constants, 7 runs (16 atoms, 720 k-points, spin-polarised): 2.2 to 4.9 min each on 16 vCPUs, summing to 23 min.", "r²SCAN0 single point for the elastic constants, 6 runs (16 atoms, 30 k-points, spin-polarised): 4.7 to 11 min each on 16 vCPUs, summing to 48 min.", "Together these used 83 vCPU-hours."]}}